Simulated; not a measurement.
{"formula": "VNi6", "space_group": "R-3m", "property": "optical response and colour of a metal", "method": {"name": "r²SCAN", "program": "dft", "known_error": "In our tests on 21 metals, its reflectance near 633 nm missed the measured one by 4 percentage points in the median, but by 19 to 28 in copper, TiN and AuAl₂, and in an earlier test by 38 in VN."}, "notes": ["The spectrum is that of independent particles, without local fields or spin–orbit coupling. The free electrons' damping isn't calculated, but taken as 0.1 eV. The transitions between bands are smeared by 0.1 eV, and their lifetimes, which would smooth peaks and dips, are left out.", "A reflectance is a flat surface's at normal incidence, and the colour is that of its mirror reflection in daylight. They and ε are means over polarisations. The film is free-standing and has that mean ε, and the sunlight is AM1.5G. The sphere is far smaller than the wavelength, and a value for a range is a mean over photon energy.", "The lowest plasmon is taken as the first energy at which ε₁ rises through zero with an ε₂ under 2, or under 5 if that zero is sharp."], "values": {"unscreened_plasma_energy_of_free_electrons_eV": 2.86, "least_unscreened_plasma_energy_over_polarisations_eV": 2.55, "polarisation_of_plasmon_and_onset": "across c", "lowest_plasmon_eV": null, "interband_onset_eV": null, "reflectance_percent": {"450 nm": 63, "550 nm": 68, "633 nm": 74, "650 nm": 74}, "permittivity_at_633_nm": {"ε1": -19, "ε2": 26}, "interband_ε2": {"0.5 eV": 134, "0.75 eV": 123, "1 eV": 87, "1.25 eV": 57, "1.5 eV": 47, "2 eV": 25, "3 eV": 14, "5 eV": 6.0}, "plasmonic_quality_−ε1/ε2_at_633_nm": 0.74, "colour_CIELAB": {"L*": 87, "a*": 2, "b*": 5, "C*": 5}, "sunlight_absorbed_by_an_opaque_piece_percent": 28, "daylight_through_a_10_nm_film_percent": 18, "width_of_hyperbolic_range_eV": 0.0, "absorption_of_a_small_sphere_in_water_um2_per_um3": {"400 to 700 nm": 12, "700 to 1350 nm": 2.5}, "mean_interband_ε2_from_800_to_2500_nm": 87}, "structure": {"cell": {"a": 3.933, "c": 16.836}, "sites": [["V", "3a", 0, 0, 0], ["Ni", "6c", 0, 0, 0.142], ["Ni", "6c", 0, 0, 0.2876], ["Ni", "6c", 0, 0, 0.431]], "relaxed_in": "r²SCAN", "starting_structure": "a calculated one from the Alexandria database"}, "ground_state": {"method": "r²SCAN", "program": "dft", "energy_above_hull_meV_per_atom": 117, "magnetic_order": "none"}, "notes_on_the_results": {"notes": ["The free electrons' plasma energy is 2.86 eV (3.0 across c and 2.5 along c). The plasmon is given for light polarised across c, where the crystal conducts best. That polarisation's ε₁ first rises through zero at 0.21 eV, but with an ε₂ of 323 that is too damped to count as a plasmon. That polarisation has no plasmon up to 24 eV.", "Up to 8 eV, the mean ε₂ of the transitions between bands has a local peak of 5.6 at 6.5 eV. For light polarised across c, the ε₂ of the transitions between bands is already over 1 at 0.3 eV, the lowest energy that is looked at, so no onset is given.", "The absorption of a small sphere of it in water has no strong, clear peak between 0.5 and 5 eV, but rises to 88 μm² per μm³ by 5 eV. The sphere's plasmon needs ε₁ near −3.5 and a small ε₂.", "From 0.61 eV to 0.90 eV, ε₁ is negative for one polarisation and positive for another, and that is the widest of several such stretches. But to count as hyperbolic it has to be larger in size than ε₂ in both, and no such range is 0.05 eV wide. Within that stretch it comes nearest at 0.82 eV, where ε is −17 + 115i across c and 21 + 131i along c."]}, "run_times": {"this_property": ["r²SCAN single point with independent-particle optics (7 atoms, 864 k-points, 123 bands, k·p interpolation between the k-points): 64 s on 4 vCPUs (AMD EPYC)."]}}